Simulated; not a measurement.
{"formula": "CuVS2", "space_group": "P6_3/mmc", "property": "electric field gradients and quadrupole couplings", "method": {"name": "r²SCAN", "program": "dft", "known_error": "In our tests on 74 crystals, none a known magnet or with a U, 83 quadrupole couplings lay typically 10% from the measured ones, but small ones can be far off, and in four salts with nearly degenerate d orbitals Fe's Mössbauer splittings were mostly 1.6 to 3 times too large."}, "notes": ["The gradients are for atoms at rest. Vzz is the tensor's principal value of largest size. A coupling is the size of eQVzz/h, for the isotope's tabulated quadrupole moment Q (Stone, IAEA, INDC(NDS)-0833, 2021).", "The gradients are those of the magnetic state, whose order, uneven filling of the orbitals or slight distortion can give a site a gradient or an asymmetry that the structure's symmetry forbids. Where it makes a site's atoms differ, the largest is given. An NQR line leaves out the hyperfine field of that order, which would split it.", "The remaining notes are on the crystal's structure and ground state.", "r²SCAN can choose the wrong magnetic order, or give one to a crystal that really has none."], "caution": "The crystal's structure or ground state is in some doubt; see the notes after the results.", "values": {"sites": {"Cu": {"Vzz_1e21_V_per_m2": -9.38, "asymmetry": 0.01, "Vzz_axis": "along c (towards a neighbouring S)", "isotope": "63Cu", "quadrupole_coupling_size_MHz": 49.9, "highest_NQR_line_MHz": 25.0}, "V": {"Vzz_1e21_V_per_m2": -3.74, "asymmetry": 0.77, "isotope": "51V", "quadrupole_coupling_size_MHz": 4.7, "highest_NQR_line_MHz": 0.945}, "S": {"Vzz_1e21_V_per_m2": 1.84, "asymmetry": 0.32, "isotope": "33S", "quadrupole_coupling_size_MHz": 3.08, "highest_NQR_line_MHz": 1.57}}}, "structure": {"cell": {"a": 3.255, "c": 14.317}, "sites": [["Cu", "2a", 0, 0, 0], ["V", "2c", "1/3", "2/3", 0.25], ["S", "4e", 0, 0, 0.1497]], "relaxed_in": "r²SCAN", "starting_structure": "a calculated one from the Alexandria database"}, "ground_state": {"method": "r²SCAN", "program": "dft", "energy_above_hull_meV_per_atom": 134, "magnetic_order": "antiferromagnetic"}, "notes_on_the_results": {"notes": ["Among the atoms of Cu, Vzz lies along 2 different directions.", "By Löwdin's projections, Cu's d orbitals hold 9.77 electrons, and dxy + dx²−y² − (dxz + dyz)/2 − dz² is +0.17, with z along the axis of Vzz. These counts move charge from anions to cations, so they compare only between sites with like neighbours, and to about 0.03 electron. A positive imbalance makes Vzz more positive, but uneven p orbitals, which aren't counted, often outweigh it.", "The remaining notes are on the crystal's structure and ground state.", "In its magnetic order, a distortion strains the crystal by up to 0.5% and shifts atoms by up to 0.06 Å, which is averaged out in the structure that is given.", "Calculated moments can open a gap as narrow as this crystal's in one that is really a metal, as r²SCAN's do in TaSe₂, though a real gap may also be wider."]}, "run_times": {"this_property": ["r²SCAN single point with electric field gradients (16 atoms, 140 k-points, spin-polarised): 37 s on 16 vCPUs (Intel Xeon).", "r²SCAN single point (16 atoms, 140 k-points, spin-polarised): 42 s on 16 vCPUs (Intel Xeon).", "Together these used 21 vCPU-minutes."]}}